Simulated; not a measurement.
{"formula": "BaAgInP2", "space_group": "C2/m", "property": "electric field gradients and quadrupole couplings", "method": {"name": "r²SCAN+rVV10", "program": "dft", "known_error": "In our tests on 74 crystals, 83 quadrupole couplings of various elements lay typically 10% from the measured ones, and within 25% four times in five, though small ones can be far off."}, "notes": ["The gradients are for atoms at rest. Vzz is the tensor's principal value of largest size. A coupling is the size of eQVzz/h, for the isotope's tabulated quadrupole moment Q (Stone, IAEA, INDC(NDS)-0833, 2021). A site's number counts its element's sites in the structure's order.", "Spin–orbit coupling is left out, which can move the gradients at and beside In. In our tests it moved some heavy elements' by next to nothing, and Bi's in Bi₂Se₃ by over half."], "caution": "The crystal's structure or ground state is in some doubt; see the notes after the results.", "values": {"sites": {"Ba": {"Vzz_1e21_V_per_m2": -10.9, "asymmetry": 0.03, "isotope": "137Ba", "quadrupole_coupling_size_MHz": 62.4, "highest_NQR_line_MHz": 31.2}, "Ag": {"Vzz_1e21_V_per_m2": 7.38, "asymmetry": 0.19}, "In": {"Vzz_1e21_V_per_m2": 10.2, "asymmetry": 0.43, "Vzz_axis": "at 83° to its shortest bond (to P)", "isotope": "115In", "quadrupole_coupling_size_MHz": 190, "highest_NQR_line_MHz": 31.2}, "P1": {"Vzz_1e21_V_per_m2": -4.74, "asymmetry": 0.57}, "P2": {"Vzz_1e21_V_per_m2": 5.2, "asymmetry": 0.72}}}, "structure": {"cell": {"a": 13.183, "b": 4.313, "c": 9.307, "beta": 98.81}, "sites": [["Ba", "4i", 0.1623, 0, 0.1828], ["Ag", "4i", 0.163, 0, 0.5649], ["In", "4i", 0.4433, 0, 0.3094], ["P", "4i", 0.1253, 0, 0.8356], ["P", "4i", 0.3697, 0, 0.5804]], "relaxed_in": "r²SCAN+rVV10", "starting_structure": "a calculated one from the Alexandria database"}, "ground_state": {"method": "r²SCAN+rVV10", "program": "dft", "energy_above_hull_meV_per_atom": 99, "magnetic_order": "none"}, "notes_on_the_results": {"notes": ["By Löwdin's projections, In's p orbital along the axis of Vzz holds 0.59 electrons, and the two across it 0.63 each on average. These counts move charge from anions to cations, so they compare only between sites with like neighbours, and to about 0.03 electron. In our tests an imbalance of under 0.2 electron followed the gradient poorly.", "The remaining notes are on the crystal's structure and ground state.", "In r²SCAN+rVV10, a gap as narrow as this crystal's is often half the real one, or less."]}, "run_times": {"this_property": ["r²SCAN+rVV10 single point with electric field gradients (10 atoms, 162 k-points): 5 s on 16 vCPUs (AMD EPYC).", "r²SCAN+rVV10 single point (10 atoms, 162 k-points): 11 s on 16 vCPUs (AMD EPYC).", "Together these used 4.3 vCPU-minutes."]}}